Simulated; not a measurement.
{"formula": "Tl3YCl6", "space_group": "C2", "property": "spin–orbit splittings at the band edges", "method": {"name": "r²SCAN with spin–orbit coupling", "program": "dft", "known_error": "In our tests on 11 semiconductors with no atom heavier than tellurium, r²SCAN's split-off energies were typically 5% under the measured ones (in Carrier and Wei, arXiv:cond-mat/0403409), while its gaps are usually too narrow, and its spin splittings have had only one test against measurement (Sakano et al., arXiv:1205.3005)."}, "notes": ["The bands, and so the gap, were made self-consistent with spin–orbit coupling, with no atom moved.", "Coordinates of k are in the reciprocal axes of the conventional cell.", "The remaining notes are on the crystal's structure and ground state.", "The gap of a halide in r²SCAN+rVV10 is typically 25 to 35% too narrow, by our tests.", "With spin–orbit coupling a gap in r²SCAN+rVV10 is usually too narrow, so it needn't be nearer the real one than the gap without."], "structure": {"cell": {"a": 8.075, "b": 12.682, "c": 7.19, "beta": 109.36}, "sites": [["Tl", "2a", 0, 0, 0], ["Tl", "2a", 0, 0.3069, 0], ["Tl", "2b", 0, 0.8402, 0.5], ["Y", "2a", 0, 0.6482, 0], ["Cl", "4c", 0.1829, 0.6514, 0.7558], ["Cl", "4c", 0.2087, 0.7981, 0.21], ["Cl", "4c", 0.2107, 0.5015, 0.2124]], "relaxed_in": "r²SCAN+rVV10", "starting_structure": "a calculated one, made by putting other elements into a structure from the Materials Project or the Crystallography Open Database and relaxing it with the learned potential PET-OMat"}, "values": {"r²SCAN_gap_without_the_coupling_eV": 4.11, "r²SCAN_gap_with_the_coupling_eV": 3.81, "valence_top_at": "near k = (0, 0, 0.02)", "conduction_bottom_at": "near k = (0.02, 0.02, 0)", "valence_spin_splitting_meV": 1, "valence_spin_splitting_coefficient_α_eV_Å": "under 0.05", "conduction_spin_splitting_meV": 6, "conduction_spin_splitting_coefficient_α_eV_Å": 0.18}, "ground_state": {"method": "r²SCAN+rVV10", "program": "dft", "energy_above_hull_meV_per_atom": 76, "magnetic_order": "none"}, "notes_on_the_results": {"notes": ["Without the coupling, neither edge is a threefold level that lies clear of the other bands, so no split-off energy is given.", "Spins at the valence edge: the band's two branches lie within 1 meV of each other. Near Γ they have no splitting that is linear in k, or one with a coefficient under 0.05 eV Å. The fit gives about 0.032, which is too small to be resolved here.", "Spins at the conduction edge: the band's two branches lie 6.2 meV apart. The edge lies 0.020 Å⁻¹ from Γ, where time reversal makes them meet, and 1.5 meV lower than the band there. Near Γ they part by 2αk, with a linear coefficient α of 0.18 eV Å along [1 0 0], 0.06 along [0 1 0], and next to nothing at right angles to both. The spins turn the opposite way to k as k goes round the point, in Dresselhaus's pattern. Their component along any one axis makes up at most 88% of their squared length, with each direction of k weighted by its splitting squared. Rashba's pattern makes up 6% of the spins' squared length, with the same weights.", "The remaining notes are on the crystal's structure and ground state.", "Another structure of this formula, one built by analogy with a form of K₃YCl₆, in space group P2_1/c, lies 61 meV per atom below the crystal."]}, "run_times": {"this_property": ["r²SCAN single point, 2 runs (10 atoms): 6 s (30 k-points) and 15 s (120 k-points) on 4 vCPUs (AMD EPYC).", "r²SCAN single point with band energies (10 atoms, 30 k-points, bands at 68 k-points): 9 s on 16 vCPUs (AMD EPYC).", "r²SCAN single point with band energies (10 atoms, 30 k-points, bands at 38 k-points): 14 s on 4 vCPUs (AMD EPYC).", "r²SCAN+SOC single point with band energies (10 atoms, 30 k-points, with a search for the band edges over many further k-points): 61 s on 16 vCPUs (Intel Xeon).", "Together these used 21 vCPU-minutes."]}}